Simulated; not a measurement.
{"formula": "La5Pb3Sb", "space_group": "P6_3/mcm", "property": "orbital make-up of the electronic states", "method": {"name": "r²SCAN, with Löwdin's projections of the states", "program": "our DFT code", "known_error": "In our tests on 61 crystals, our DFT code and VASP agreed within 0.05 eV on a centre and 1 point on a share nine times in ten, but another choice of orbitals often changes a share by 10 to 60% of itself, and typically moves a centre by 0.1 eV, or by 0.3 for an early metal's d and 0.7 for a metal's p."}, "notes": ["Our DFT code projects the states on free atoms' orbitals, made orthogonal by Löwdin's method, and our own script averages over energy, so counts and shares are approximate.", "A shell's centre is the mean energy of the middle 80% of its filled states, over all its element's atoms, and its marks are the means around their 10% and 90% points. Its count includes its share of the bonds, so a formally empty shell has one too.", "Energies are from the Fermi level, and states are counted down to −12 eV, or −17 for La 5d, Pb 6s, Pb 6p, Sb 5s and Sb 5p. A shell may have gaps between its marks, so its centre is a mean and needn't be a level. Weight in a distant band can pull a mark far out, and the centre too.", "Densities of states are of both spins, and are converged to about 5%, except beside narrow peaks and in dips. Those at the Fermi level are averaged over about 0.1 eV, so beside a steep edge they take in its tail.", "The rest of the states lies in shells that aren't named, such as most elements' outer s, or in no orbital, as between the atoms. Most metals' empty p shells aren't projected on, so their neighbours' counts and shares take in part of that weight.", "The d shell of La is wide enough to take in part of the neighbours' states, so its weight in the filled states and at the Fermi level can be too high.", "The f shell of La is empty in the free atom, so its count is mixed in from other states, and its weight in the filled states and at the Fermi level depends much on the projection.", "These states are calculated without spin–orbit coupling, which would split Pb 6p and Sb 5p."], "structure": {"cell": {"a": 9.843, "c": 7.365}, "sites": [["La", "4d", "1/3", "2/3", 0], ["La", "6g", 0.257, 0, 0.25], ["Pb", "6g", 0.6052, 0, 0.25], ["Sb", "2b", 0, 0, 0]], "relaxed_in": "r²SCAN", "starting_structure": "a calculated one from the Materials Project"}, "values": {"filled_shells": {"La 5d": {"electrons_per_atom": 2.0, "centre_eV": -1.73, "lower_mark_eV": null, "upper_mark_eV": -0.4}, "La 4f": {"electrons_per_atom": 0.1, "centre_eV": -1.1, "lower_mark_eV": -3.5, "upper_mark_eV": -0.4}, "Pb 6s": {"electrons_per_atom": 1.5, "centre_eV": -8.23, "lower_mark_eV": -8.5, "upper_mark_eV": -7.6}, "Pb 6p": {"electrons_per_atom": 3.0, "centre_eV": -1.41, "lower_mark_eV": -2.6, "upper_mark_eV": -0.5}, "Sb 5s": {"electrons_per_atom": 1.4, "centre_eV": -8.98, "lower_mark_eV": -9.4, "upper_mark_eV": -8.0}, "Sb 5p": {"electrons_per_atom": 3.4, "centre_eV": -2.29, "lower_mark_eV": -3.3, "upper_mark_eV": -0.7}}, "states_at_the_fermi_level_per_eV_per_atom": 0.29, "mean_states_per_eV_per_atom_in_ranges_from_the_fermi_level": {"−1.5 to 0 eV": 0.84, "−0.3 to 0 eV": 0.2, "0 to 0.3 eV": 0.9, "0 to 1.5 eV": 1.07}, "shares_at_the_fermi_level_percent": {"La 5d": 76, "Pb 6p": 8, "La 4f": 6, "Sb 5p": 5, "Pb 6s": 1, "the rest": 4}, "states_at_the_fermi_level_per_eV_per_atom_of_its_element": {"La 5d": 0.4, "La 4f": 0.029, "Pb 6s": 0.005, "Pb 6p": 0.069, "Sb 5s": 0.002, "Sb 5p": 0.13}}, "ground_state": {"method": "r²SCAN", "program": "our DFT code", "energy_above_hull_meV_per_atom": 76, "magnetic_order": "none"}, "notes_on_the_results": {"notes": ["Part of La 5d lies far down, among the s bands, which pull its lower mark down to −6.3 eV, so that isn't given as a value.", "Within 1.5 eV of the Fermi level the density of states, per eV and atom and averaged over about 0.1 eV, is highest (3.44) at the upper end of that range. Within 1.5 eV of the Fermi level it is lowest (0.21) at −0.10 eV."]}, "run_times": {"this_property": ["Our DFT code, r²SCAN single point with density of states (18 atoms, 80 k-points, 576-point k-mesh for the density of states): 55 s on 16 vCPUs (AMD EPYC)."]}}